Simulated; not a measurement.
{"formula": "ScCo2NiC", "space_group": "P4/mmm", "property": "Bader charges", "method": {"name": "r²SCAN, with Bader's analysis of the density", "program": "our DFT code", "known_error": "In our tests on over 100 crystals, our DFT code's and VASP's mean charges of an element differed by 0.01 e in the median, and by about 0.3 e at most, in perchlorates, where our DFT code's match a calculation with all the electrons."}, "notes": ["A Bader charge is not an oxidation state: in a salt it's usually smaller, and in an alloy it also counts how the atoms share the space.", "Our own script averages the atoms' charges, and gives any maximum of the density on a bond between two like atoms of a non-metal or metalloid to those atoms.", "Electrons between the atoms, as in an electride, count as an atom's unless the density has a maximum there.", "The remaining notes are on the crystal's structure and ground state.", "r²SCAN puts the magnetic metals Cr, Fe and Co too low in energy beside many of their compounds, so one that has been made can seem unstable, most of all where that element is among its competing phases.", "r²SCAN can give a metal moments that are too large, or that the real one lacks, and can choose the wrong order."], "structure": {"cell": {"a": 3.868, "c": 3.817}, "sites": [["Sc", "1a", 0, 0, 0], ["Co", "2e", 0, 0.5, 0.5], ["Ni", "1c", 0.5, 0.5, 0], ["C", "1d", 0.5, 0.5, 0.5]], "relaxed_in": "r²SCAN", "starting_structure": "a calculated one from the Alexandria database"}, "values": {"mean_charges_e": {"Sc": 1.57, "Co": -0.03, "Ni": -0.19, "C": -1.31}, "mean_basin_volumes_Å3": {"Sc": 10.0, "Co": 12.7, "Ni": 12.8, "C": 8.9}}, "ground_state": {"method": "r²SCAN", "program": "our DFT code", "energy_above_hull_meV_per_atom": 103, "magnetic_order": "ferromagnetic"}, "run_times": {"this_property": ["Our DFT code, r²SCAN single point with Bader charges (5 atoms, 2,000 k-points, spin-polarised): 70 s on 4 vCPUs (AMD EPYC)."]}}